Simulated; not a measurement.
{"material": "amorphous Si₄₅H₃₉C₁₆ at 2.186 g/cm³", "nominal_atomic_percent": {"C": 16.0, "H": 39.0, "Si": 45.0}, "how_its_cells_were_made": "Learned potentials (NEPs) cooled 6 melts of about 138 atoms (starting temperature 3000 to 3300 K) at 6.7 to 7.1 K/ps, at the stated density. Of several coolings of each, the amorphous one of lowest energy was annealed by the learned potential PET-MAD. The amorphous ones were 6 from NEP89. VASP, in r²SCAN+rVV10 without spin, then relaxed each glass's atoms at 0 K. Springs hindered gas molecules from forming while it was hot. The density is an input. So fast a quench leaves far more dangling bonds than a real film has, and the composition may really crystallise or unmix.", "caution": "Some of these results are doubtful; see the notes after them.", "remarks": ["Some of these results are doubtful; see the notes after them."], "cell": "Number 1 of 6. One cell's values scatter about the glass's.", "atoms_in_the_cell": {"C": 22, "H": 54, "Si": 62}, "structure": {"method": "A learned potential's quench, last relaxed in r²SCAN+rVV10 by our DFT code.", "cubic_cell_side_angstrom": 11.61, "positions_angstrom": {"C": [[9.5, 8.75, 10.58], [3.06, 3.86, 10.18], [10.75, 4.08, 11.13], [1.96, 9.89, 1.31], [4.7, 0.67, 0.52], [8.51, 1.67, 11.2], [0.23, 11.56, 9.58], [1.66, 0.08, 10.17], [11.37, 2.72, 11.05], [2.22, 5.1, 9.94], [9.0, 10.18, 10.54], [4.2, 10.09, 9.37], [2.98, 9.43, 0.32], [11.14, 11.32, 2.04], [1.25, 8.85, 9.54], [4.91, 2.17, 0.42], [0.48, 7.21, 1.0], [6.73, 4.62, 10.45], [11.43, 4.88, 0.59], [10.93, 6.31, 0.69], [5.08, 8.92, 9.84], [4.37, 7.54, 9.93]], "H": [[4.67, 10.99, 9.8], [3.92, 0.34, 11.45], [2.24, 0.8, 1.72], [6.05, 4.25, 11.21], [9.38, 1.02, 11.16], [2.17, 10.9, 1.64], [0.16, 8.25, 1.07], [0.29, 0.37, 1.62], [10.83, 2.1, 10.35], [1.93, 9.26, 2.2], [4.81, 6.93, 10.72], [10.51, 6.58, 11.32], [7.18, 1.82, 2.01], [11.34, 2.2, 0.41], [8.95, 6.28, 9.45], [7.62, 1.08, 10.97], [1.15, 4.89, 9.93], [5.62, 0.13, 0.26], [0.9, 4.88, 0.41], [2.45, 5.55, 8.97], [1.65, 7.99, 9.0], [9.68, 4.03, 11.35], [7.73, 4.63, 10.88], [9.31, 9.53, 2.07], [6.45, 5.64, 10.22], [5.48, 2.35, 11.11], [5.56, 2.51, 1.23], [11.11, 11.5, 10.38], [7.88, 3.87, 1.06], [2.28, 0.77, 9.58], [1.24, 7.15, 0.22], [9.49, 10.76, 11.3], [3.07, 8.35, 0.31], [11.3, 4.36, 1.53], [0.97, 9.9, 0.87], [4.08, 4.04, 9.81], [3.3, 7.59, 10.12], [4.42, 0.36, 1.53], [10.87, 10.56, 1.31], [10.81, 4.59, 10.16], [10.25, 0.3, 2.25], [5.44, 9.2, 10.84], [1.6, 0.52, 11.17], [7.92, 10.27, 10.72], [10.35, 8.61, 9.92], [0.66, 8.48, 10.39], [9.2, 10.66, 9.58], [8.62, 2.44, 10.44], [2.69, 3.0, 9.61], [8.32, 11.5, 1.13], [0.81, 2.78, 10.75], [3.97, 9.81, 0.57], [9.87, 8.54, 11.59], [2.4, 5.86, 10.7]], "Si": [[8.08, 10.38, 2.06], [10.64, 0.6, 6.12], [3.67, 7.66, 6.38], [5.92, 1.45, 9.22], [10.8, 5.53, 5.21], [11.34, 1.3, 8.4], [4.68, 8.91, 2.73], [1.42, 8.06, 6.24], [6.45, 7.6, 3.3], [7.08, 9.69, 5.49], [9.22, 1.7, 7.85], [7.13, 4.47, 3.92], [9.51, 6.55, 1.96], [4.02, 10.79, 4.04], [9.85, 7.61, 4.06], [0.89, 3.08, 7.38], [8.29, 2.46, 1.26], [0.5, 2.85, 3.27], [0.12, 10.58, 3.68], [3.84, 10.72, 7.63], [7.55, 6.98, 0.74], [1.72, 10.31, 6.79], [3.2, 3.45, 7.12], [8.55, 3.86, 7.5], [0.83, 1.86, 5.35], [6.5, 8.97, 1.29], [7.48, 2.97, 5.61], [2.56, 10.01, 10.23], [1.27, 6.84, 2.67], [5.19, 4.72, 7.52], [10.09, 9.11, 7.23], [4.08, 2.92, 3.32], [5.46, 1.01, 3.92], [0.24, 10.02, 8.48], [9.87, 2.64, 2.94], [7.88, 9.75, 7.61], [4.84, 6.86, 8.22], [2.27, 2.24, 1.99], [3.52, 6.9, 2.68], [4.19, 4.85, 1.83], [3.41, 3.33, 0.33], [8.99, 1.47, 4.73], [4.21, 6.19, 4.76], [6.32, 5.58, 2.06], [4.8, 9.63, 5.87], [6.3, 5.77, 5.62], [6.58, 8.3, 8.8], [9.96, 10.13, 5.11], [11.13, 6.97, 7.12], [1.07, 4.95, 4.01], [4.19, 1.43, 7.63], [7.35, 0.36, 7.77], [3.09, 4.21, 4.97], [8.25, 7.38, 10.17], [7.79, 7.53, 5.15], [9.33, 4.83, 3.51], [0.46, 8.37, 4.16], [6.67, 3.62, 8.88], [1.9, 11.48, 4.81], [5.93, 1.37, 6.17], [7.55, 11.42, 4.01], [10.72, 4.68, 7.38]]}}, "density": {"method": "It's an input.", "g_per_cm3": 2.19}, "pressure": {"method": "The static pressure at that density, in r²SCAN+rVV10 by our DFT code.", "known_error": "It was within 1.5 GPa of VASP's in 19 films. It depends on the quench, and isn't a prediction of a deposited film's stress.", "gpa": 7.4}, "thermal_conductivity": {"method": "Calculated by the harmonic theory of Allen and Feldman, in r²SCAN+rVV10 without spin, by our plane-wave PAW DFT code. That relaxed the cell's atoms again at its volume, to 0.003 eV/Å, and found its force constants by perturbation theory, at 500 eV and the k-point (¼, ¼, ¼). They were interpolated to 4×4×4 wavevectors. The long-ranged forces of the Born charges are left out in this cell, where the filled and empty levels at that k-point, which may be a defect's, lie within 0.5 eV, and the levels there are smeared by 0.05 eV. A mode's diffusivity sums its couplings to the others by the heat flux, and we gave that sum's delta function a Gaussian's standard deviation of 1.2 meV, which is four spacings of the lower half of the modes. The modes have Bose–Einstein statistics, and the structure is frozen at every temperature. Anharmonicity, the long free paths of sound waves, any electrons' heat and a film's interfaces are left out.", "known_error": "It failed its check, and can read far too low. For 17 films of silicon nitride, silicon and carbon at room temperature, it gave a median 0.7 of the measured value, and 0.4 to 1.0 for eight in ten. It told them apart no better than one constant does. Hydrogenated silicon came out at a third of the measured value, and a bulk diamond-like carbon at under a tenth. Three carbon films read 0.8 to 1.5 at room temperature, and 0.4 to 0.9 at 100 K.", "at_300_k_w_per_m_k": 0.596, "along_x_y_and_z_at_300_k_w_per_m_k": [0.694, 0.625, 0.467], "by_temperature_w_per_m_k": {"100 K": 0.364, "150 K": 0.471, "200 K": 0.533, "250 K": 0.571, "300 K": 0.596, "400 K": 0.624, "500 K": 0.639, "600 K": 0.647}}, "notes_on_the_results": {"caution": ["Some or all of this glass's cells have partly unmixed, into domains about as wide as a cell. So the values can depend on the cell's size, and needn't be a uniform glass's."], "remarks": ["The cells together hold free molecules, which a real film might lose: 3 C2H6, 1 C3H8, 3 CH4."]}, "run_times": ["r²SCAN+rVV10 relaxation, perturbation theory and Allen–Feldman sums in our DFT code (138 atoms): 1,841 s on 16 vCPUs (AMD EPYC)."]}